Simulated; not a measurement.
{"formula": "RbK3Mn2F12", "space_group": "P-4m2", "property": "effective masses", "method": {"name": "r²SCAN+U without spin–orbit coupling or phonons, as the bare bands' conductivity masses, averaged over each edge's carriers at 300 K", "program": "The DFT code and BoltzTraP2 26.3.1"}, "notes": ["A carrier's mass is the harmonic mean over directions.", "The distance to the next band is the least at one k-point, among the states within 0.1 eV of the edge.", "The moments are held in their order, which a real crystal may have lost at 300 K. Another order, even of nearly the same energy, can halve or double a heavy mass.", "Values are capped at 50 mₑ. A heavier mass is only rough, and the interpolation's noise can make it far too light.", "The calculated cell is nearly 2 copies of a smaller one. That folds the bands, so the next band can be the same one, brought from another wavevector.", "These masses can depend strongly on the U, and with the same U two codes differed by a quarter in one of our tests. Real carriers in such a crystal may hop as small polarons, which are left out.", "The remaining notes are on the crystal's structure and ground state.", "In our tests on five chlorides and bromides, the gap in r²SCAN with a U was up to 1.5 eV too narrow. We have tested no fluoride, whose gap may be several eV too narrow.", "r²SCAN+U can choose the wrong magnetic order, or give one to a crystal that really has none."], "caution": "Some of these results are doubtful; see the notes after them.", "values": {"electron_mass_mₑ": 5.9, "electron_masses_by_direction_mₑ": {"in the ab plane": 4.0, "along c": "over 50"}, "electron_density_of_states_mass_mₑ": 6.0, "effective_density_of_conduction_states_at_300_K_per_cm3": 3.7e+20, "distance_to_the_next_conduction_band_of_its_spin_eV": 0.06, "hole_mass_mₑ": 14, "hole_masses_by_direction_mₑ": {"in the ab plane": 9.4, "along c": "over 50"}, "hole_density_of_states_mass_mₑ": 13, "effective_density_of_valence_states_at_300_K_per_cm3": 1.2e+21, "distance_to_the_next_valence_band_of_its_spin_eV": 0.0}, "structure": {"cell": {"a": 5.815, "c": 8.214}, "sites": [["Rb", "1a", 0, 0, 0], ["K", "1b", 0.5, 0.5, 0], ["K", "1c", 0.5, 0.5, 0.5], ["K", "1d", 0, 0, 0.5], ["Mn", "2g", 0, 0.5, 0.2566], ["F", "2g", 0, 0.5, 0.0355], ["F", "2g", 0, 0.5, 0.4764], ["F", "8l", 0.2213, 0.2808, 0.2566]], "relaxed_in": "r²SCAN+U (U = 1.7 eV on Mn)", "starting_structure": "a calculated one from the Materials Project"}, "ground_state": {"method": "r²SCAN+U", "program": "dft", "energy_above_hull_meV_per_atom": 6, "magnetic_order": "antiferromagnetic", "kind_of_order_is_decided_in_this_method": false}, "notes_on_the_results": {"notes": ["Electrons: 4.02 mₑ in the ab plane and 140 along c, with a harmonic mean of 5.94. Their density-of-states mass, with all bands and valleys, is 5.99 mₑ. At the edge's own wavevector, the next band of its spin lies 0.17 eV higher. Among the states within 0.1 eV of the edge, that vertical distance falls to about 0.06 eV.", "Holes: 9.45 mₑ in the ab plane and 1100 along c, with a harmonic mean of 14.1. Their density-of-states mass, with all bands and valleys, is 13.4 mₑ. At the edge's own wavevector, the next band of its spin lies 0.14 eV lower. Among the states within 0.1 eV of the edge, that vertical distance falls to zero.", "The remaining notes are on the crystal's structure and ground state.", "The magnetic order is undecided, since the lowest states are too close to rank with confidence.", "The gap depends on the order: in r²SCAN+U and on the same k-points, another state, with a net moment of 6.0 μB per formula unit, has a gap that is 0.09 eV narrower."], "on_the_method": {"known_error": "We have no test on magnets or on bands as narrow as its electrons' and holes', whose masses depend strongly on the functional and the U, and whose real carriers often hop as small polarons."}}, "run_times": {"this_property": ["r²SCAN+U single point with band energies, 4 runs (18 atoms, 150 k-points, spin-polarised): from 37 s (bands at 48 k-points) to 77 s (bands at 320 k-points) on 16 vCPUs, summing to 3.6 min.", "BoltzTraP2, band interpolation and Boltzmann transport (18 atoms, 18 bands, 287 irreducible k-points): 7 s on 4 vCPUs (AMD EPYC).", "Together these used 58 vCPU-minutes."]}}